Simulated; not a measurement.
{"formula": "Ga2O3", "crystal": "β-Ga2O3", "space_group": "C2/m", "property": "how much a point defect lowers the lattice thermal conductivity", "of": {"defect": "C on O's site", "site": "4i (0.4963, 0, 0.7561)", "charge": -1, "unpaired_electrons": 1, "guest's_distance_from_that_site_in_r²SCAN_Å": 0.08, "masses_amu": {"C": 12.0, "O": 16.0}, "1e20_per_cm3_as_percent_of_the_atoms": 0.11}, "series": ["Defects on O's site in β-Ga2O3, at a charge of −1, as scatterers of heat", "C on O's site in β-Ga2O3, at each charge, as a scatterer of heat", "C on O's site in different crystals, at a charge of −1, as a scatterer of heat"], "method": {"programs": "VASP 6.6.1 for the forces, phono3py 4.13 for three-phonon scattering and the Boltzmann equation, FourPhonon 1.3 for four-phonon scattering, and our own scripts for the sum over the three lowest branches, isotope scattering (by Tamura's formula), relaxations, force constants and T-matrix", "steps": ["The defect's spin and starting structure were taken from a separate search of ours in VASP, among several structures.", "It was relaxed in r²SCAN in supercells of 90 and 160 sites, and from r²SCAN's structure in HSE06 and in PBEsol in 90, each at that method's own lattice constants, in a uniform background charge, with its spin held. Its distances and stretching constants are given for the large supercell in r²SCAN, and for the small one in the other two. ", "In each of those, force constants were calculated for the guest and its first neighbours, and for any far-moved or spin-bearing atoms and their neighbours, by moves of ±0.02 Å, with symmetry used for equivalent atoms. In r²SCAN's small supercell that was done for the nearest 16 atoms, out to about the second neighbours, and every method takes the outer ones' part from there. HSE06 and PBEsol take the change from the small supercell to the large one from r²SCAN. Further out, to about 9 Å, the change in the force constants comes from the defect's strain and the pure crystal's third-order constants.", "Each phonon's rate of scattering is the T-matrix's, which holds to all orders for one defect in an endless crystal (after Mingo and others, 2010). It's averaged over the defect's orientations, multiplied by the concentration, and added to the phonon's other rates. A rate that is given for a frequency is a weighted mean over the phonons within about 12% of it, each scaled to it as the fourth power (or within about 20% and as the square, for the pure crystal's). So near a sharp resonance it can be far from the rate at that very frequency. Mass and bonds interfere, so their separate parts don't add up to the whole. A resonance here is a frequency at which one scattering channel's phase shift rises through an odd multiple of π/2, where that channel scatters as strongly as it can. It may be sharp or very broad, and is counted only if the shift goes on by at least 0.1π before it falls back. The shifts are found with the crystal's spectrum smoothed over about 0.2% of its highest frequency, so a resonance that needs a sharper feature of that spectrum, such as a flat band's edge, isn't counted. In 200 tests on coarser grids of frequencies and wavevectors, 96% gave the same result within 3%. In the others the lowest resonance moved by up to 60%, or was found on only one grid.", "The pure crystal was relaxed in each method, at 0 K and with no thermal expansion. HSE06's was relaxed in r²SCAN with the hybrid's change in the forces and stress added, as found in a supercell of 90 atoms.", "Its harmonic force constants come from moving each atom by ±0.02 Å, in r²SCAN in a supercell of 160 atoms. HSE06's and PBEsol's are those, plus the method's own difference from r²SCAN in 90 atoms. Each supercell has one k-point, away from Γ, and a cutoff of 420 eV. The dipoles' long-range part has VASP's Born charges in PBEsol, and the electronic permittivity in r²SCAN from our DFT code. It's multiplied by 1.05 in HSE06 and 0.91 in PBEsol, as fitted to their distant force constants.", "Its third- and fourth-order constants were fitted to the forces in small, randomly shaken supercells, in r²SCAN and in PBEsol. HSE06 has no fit of its own. It takes r²SCAN's, with the third order multiplied by 0.99, the ratio of the two methods' cubic forces in one shaken supercell.", "The conductivity is the lattice's alone, with three-phonon, four-phonon and natural isotope scattering, and is a mean over directions unless one is named. Relaxation times were summed over a mesh of 2,990 wavevectors, except in the three lowest branches, which our own script summed over 6,000 distinct ones that crowd towards Γ. There the three- and four-phonon rates are interpolated, with the three-phonon ones near Γ calculated on meshes two and four times as fine. For longer waves than were calculated, both are taken to fall as the square of the frequency. What the full solution of the Boltzmann equation adds to the relaxation times' result was taken from a mesh of 126 wavevectors, and the tunnelling between branches was added."], "known_error": "This method missed our pass mark against measurements at 300 K. For 11 impurities that give few free carriers, r²SCAN's added thermal resistivity is typically off by a factor of 1.6, either way, where the mark was 1.5. The worst three are off by 2.5 to 3, and the conductivity itself typically by 22%. Of 21 pairs of their samples that differ clearly, 15 are in the right order. A twelfth impurity gave no result. No oxide is in that check. It's much worse for dopants that give free carriers. For five in Si, 3C-SiC and GaN, the measured added resistivity is typically four times r²SCAN's, and can be far more, probably because the carriers' own scattering is left out. So these values aren't those of a crystal with that many free carriers. The change in the force constants is cut off beyond the nearest atoms, in every method alike. Against r²SCAN's own forces for a frozen sound wave, on ten dopants, that put the bonds' part of the scattering off by about 10% in the middle of the acoustic band, and by a typical factor of 1.5 (2.7 at worst) at the lowest frequencies tested, either way. Against published calculations of 12 defects, r²SCAN's added resistivity is within 40% for nine. For three shallow dopants it's about two to four times smaller than theirs, which we haven't explained."}, "results": {"r²SCAN": {"mean_conductivity_at_300_K_without_free_carriers_W_per_m_K": {"pure": 19.0, "1e17 per cm³": 19.0, "1e18 per cm³": 19.0, "1e19 per cm³": 18.9, "1e20 per cm³": 18.0, "1e21 per cm³": 13.7}, "defects_per_cm3_that_lower_it_by": {"a tenth": 2e+20, "half": "over 1e21"}, "with_1e20_defects_per_cm3": {"fall_at_300_K_percent": 5.5, "added_thermal_resistivity_at_300_K_m_K_per_kW": 3.1, "conductivity_at_300_K_with_part_of_the_scattering_W_per_m_K": {"the change of mass alone": 19.0, "the change of the bonds alone": 18.0}, "other_conductivities_W_per_m_K": {"along a, at 300 K": {"pure": 14.1, "with_defects": 13.5}, "along b, at 300 K": {"pure": 24.5, "with_defects": 22.9}, "across a and b, at 300 K": {"pure": 18.6, "with_defects": 17.6}, "at 200 K": {"pure": 32.5, "with_defects": 29.5}, "at 400 K": {"pure": 13.6, "with_defects": 13.1}, "at 600 K": {"pure": 8.71, "with_defects": 8.5}, "with boundaries that limit free paths to 20 nm, at 300 K": {"pure": 6.17, "with_defects": 5.82}, "with boundaries that limit free paths to 100 nm, at 300 K": {"pure": 10.2, "with_defects": 9.5}, "with boundaries that limit free paths to 1000 nm, at 300 K": {"pure": 15.0, "with_defects": 14.0}}, "below_which_half_of_the_heat_is_carried_by_relaxation_times_at_300_K": {"frequency_THz": {"pure": 2.3}, "free_path_nm": {"pure": 79}}, "mean_scattering_rates_of_phonons_at_300_K_per_ns": {"1 THz": {"by_the_defects": 0.073, "by_their_mass_alone": 0.00024, "by_their_bonds_alone": 0.074, "in_the_pure_crystal": 16}, "1.5 THz": {"by_the_defects": 0.33, "by_their_mass_alone": 0.0012, "by_their_bonds_alone": 0.33, "in_the_pure_crystal": 36}, "2 THz": {"by_the_defects": 1.4, "by_their_mass_alone": 0.0041, "by_their_bonds_alone": 1.4, "in_the_pure_crystal": 63}, "3 THz": {"by_the_defects": 12, "by_their_mass_alone": 0.02, "by_their_bonds_alone": 12, "in_the_pure_crystal": 130}, "4 THz": {"by_the_defects": 38, "by_their_mass_alone": 0.074, "by_their_bonds_alone": 38, "in_the_pure_crystal": 210}, "6 THz": {"by_the_defects": 37, "by_their_mass_alone": 2.5, "by_their_bonds_alone": 39, "in_the_pure_crystal": 320}}}, "lowest_resonance": "none up to 7.8 THz, below which over 90% of the pure crystal's heat is carried", "the_guest's_neighbours": [{"to": "2 Ga", "distance_Å": 1.87, "stretching_constant_eV_per_Å2": 17.2}, {"to": "1 Ga", "distance_Å": 1.9, "stretching_constant_eV_per_Å2": 15.2}], "O's_neighbours_in_the_pure_crystal": [{"to": "2 Ga", "distance_Å": 1.84, "stretching_constant_eV_per_Å2": 13.1}, {"to": "1 Ga", "distance_Å": 1.94, "stretching_constant_eV_per_Å2": 6.0}], "principal_stiffnesses_against_moving_that_atom_alone_eV_per_Å2": {"C": [5.3, 29.1, 32.3], "O in the pure crystal": [5.3, 22.5, 25.8]}}, "HSE06": {"mean_conductivity_at_300_K_without_free_carriers_W_per_m_K": {"pure": 16.4, "1e17 per cm³": 16.4, "1e18 per cm³": 16.4, "1e19 per cm³": 16.3, "1e20 per cm³": 15.6, "1e21 per cm³": 11.9}, "defects_per_cm3_that_lower_it_by": {"a tenth": 2.1e+20, "half": "over 1e21"}, "with_1e20_defects_per_cm3": {"fall_at_300_K_percent": 5.3, "added_thermal_resistivity_at_300_K_m_K_per_kW": 3.4, "conductivity_at_300_K_with_part_of_the_scattering_W_per_m_K": {"the change of mass alone": 16.4, "the change of the bonds alone": 15.5}, "other_conductivities_W_per_m_K": {"along a, at 300 K": {"pure": 12.1, "with_defects": 11.6}, "along b, at 300 K": {"pure": 20.9, "with_defects": 19.6}, "across a and b, at 300 K": {"pure": 16.3, "with_defects": 15.5}, "at 200 K": {"pure": 27.7, "with_defects": 25.2}, "at 400 K": {"pure": 11.8, "with_defects": 11.3}, "at 600 K": {"pure": 7.61, "with_defects": 7.44}, "with boundaries that limit free paths to 20 nm, at 300 K": {"pure": 5.65, "with_defects": 5.35}, "with boundaries that limit free paths to 100 nm, at 300 K": {"pure": 9.04, "with_defects": 8.46}, "with boundaries that limit free paths to 1000 nm, at 300 K": {"pure": 13.1, "with_defects": 12.2}}, "below_which_half_of_the_heat_is_carried_by_relaxation_times_at_300_K": {"frequency_THz": {"pure": 2.2}, "free_path_nm": {"pure": 74}}, "mean_scattering_rates_of_phonons_at_300_K_per_ns": {"1 THz": {"by_the_defects": 0.086, "by_their_mass_alone": 0.00023, "by_their_bonds_alone": 0.087, "in_the_pure_crystal": 21}, "1.5 THz": {"by_the_defects": 0.4, "by_their_mass_alone": 0.0011, "by_their_bonds_alone": 0.41, "in_the_pure_crystal": 47}, "2 THz": {"by_the_defects": 1.9, "by_their_mass_alone": 0.0041, "by_their_bonds_alone": 2.0, "in_the_pure_crystal": 82}, "3 THz": {"by_the_defects": 18, "by_their_mass_alone": 0.017, "by_their_bonds_alone": 19, "in_the_pure_crystal": 160}, "4 THz": {"by_the_defects": 45, "by_their_mass_alone": 0.06, "by_their_bonds_alone": 45, "in_the_pure_crystal": 280}, "6 THz": {"by_the_defects": 37, "by_their_mass_alone": 0.91, "by_their_bonds_alone": 41, "in_the_pure_crystal": 380}}}, "lowest_resonance": "none up to 7.9 THz, below which over 90% of the pure crystal's heat is carried", "the_guest's_neighbours": [{"to": "2 Ga", "distance_Å": 1.87, "stretching_constant_eV_per_Å2": 17.2}, {"to": "1 Ga", "distance_Å": 1.9, "stretching_constant_eV_per_Å2": 15.2}], "O's_neighbours_in_the_pure_crystal": [{"to": "2 Ga", "distance_Å": 1.84, "stretching_constant_eV_per_Å2": 12.7}, {"to": "1 Ga", "distance_Å": 1.94, "stretching_constant_eV_per_Å2": 5.4}], "principal_stiffnesses_against_moving_that_atom_alone_eV_per_Å2": {"C": [5.6, 29.3, 32.5], "O in the pure crystal": [5.7, 21.9, 26.0]}}, "PBEsol": {"mean_conductivity_at_300_K_without_free_carriers_W_per_m_K": {"pure": 17.2, "1e17 per cm³": 17.2, "1e18 per cm³": 17.2, "1e19 per cm³": 17.1, "1e20 per cm³": 16.3, "1e21 per cm³": 12.3}, "defects_per_cm3_that_lower_it_by": {"a tenth": 2e+20, "half": "over 1e21"}, "with_1e20_defects_per_cm3": {"fall_at_300_K_percent": 5.5, "added_thermal_resistivity_at_300_K_m_K_per_kW": 3.4, "conductivity_at_300_K_with_part_of_the_scattering_W_per_m_K": {"the change of mass alone": 17.2, "the change of the bonds alone": 16.2}, "other_conductivities_W_per_m_K": {"along a, at 300 K": {"pure": 12.5, "with_defects": 11.9}, "along b, at 300 K": {"pure": 22.4, "with_defects": 21.0}, "across a and b, at 300 K": {"pure": 16.8, "with_defects": 15.9}, "at 200 K": {"pure": 29.1, "with_defects": 26.4}, "at 400 K": {"pure": 12.3, "with_defects": 11.9}, "at 600 K": {"pure": 7.93, "with_defects": 7.74}, "with boundaries that limit free paths to 20 nm, at 300 K": {"pure": 5.83, "with_defects": 5.5}, "with boundaries that limit free paths to 100 nm, at 300 K": {"pure": 9.48, "with_defects": 8.85}, "with boundaries that limit free paths to 1000 nm, at 300 K": {"pure": 13.8, "with_defects": 12.9}}, "below_which_half_of_the_heat_is_carried_by_relaxation_times_at_300_K": {"frequency_THz": {"pure": 2.2}, "free_path_nm": {"pure": 72}}, "mean_scattering_rates_of_phonons_at_300_K_per_ns": {"1 THz": {"by_the_defects": 0.11, "by_their_mass_alone": 0.00027, "by_their_bonds_alone": 0.11, "in_the_pure_crystal": 18}, "1.5 THz": {"by_the_defects": 0.47, "by_their_mass_alone": 0.0013, "by_their_bonds_alone": 0.48, "in_the_pure_crystal": 40}, "2 THz": {"by_the_defects": 2.1, "by_their_mass_alone": 0.0049, "by_their_bonds_alone": 2.2, "in_the_pure_crystal": 70}, "3 THz": {"by_the_defects": 16, "by_their_mass_alone": 0.029, "by_their_bonds_alone": 17, "in_the_pure_crystal": 140}, "4 THz": {"by_the_defects": 38, "by_their_mass_alone": 0.082, "by_their_bonds_alone": 39, "in_the_pure_crystal": 230}, "6 THz": {"by_the_defects": 36, "by_their_mass_alone": 4.7, "by_their_bonds_alone": 37, "in_the_pure_crystal": 350}}}, "lowest_resonance": "none up to 7.5 THz, below which over 90% of the pure crystal's heat is carried", "the_guest's_neighbours": [{"to": "2 Ga", "distance_Å": 1.87, "stretching_constant_eV_per_Å2": 16.5}, {"to": "1 Ga", "distance_Å": 1.9, "stretching_constant_eV_per_Å2": 14.7}], "O's_neighbours_in_the_pure_crystal": [{"to": "2 Ga", "distance_Å": 1.84, "stretching_constant_eV_per_Å2": 12.2}, {"to": "1 Ga", "distance_Å": 1.94, "stretching_constant_eV_per_Å2": 5.6}], "principal_stiffnesses_against_moving_that_atom_alone_eV_per_Å2": {"C": [4.4, 27.6, 30.8], "O in the pure crystal": [4.6, 20.7, 24.1]}}}, "agreement": "At 300 K, 1e20 of these defects per cm³ lower the mean conductivity by 5.5% in r²SCAN, 5.3% in HSE06 and 5.5% in PBEsol. So the methods agree closely on the added resistivity, whose largest value is 1.12 times the smallest. Beside that of the O that it replaces, the guest's mean stiffness is 24% higher in r²SCAN, 26% higher in HSE06 and 27% higher in PBEsol. In every method the change of the bonds alone scatters more than that of mass. None of them has a resonance in the range that was searched.", "structure": {"host": {"cell_in_Å": {"r²SCAN": {"a": 12.276, "b": 3.047, "c": 5.822, "β": 103.8}, "HSE06": {"a": 12.285, "b": 3.042, "c": 5.807, "β": 103.736}, "PBEsol": {"a": 12.273, "b": 3.049, "c": 5.811, "β": 103.733}}, "sites_in_r²SCAN": [["Ga", "4i", 0.0907, 0.0, 0.295], ["Ga", "4i", 0.3412, 0.0, 0.1853], ["O", "4i", 0.1647, 0.0, 0.6094], ["O", "4i", 0.1733, 0.0, 0.0629], ["O", "4i", 0.4963, 0.0, 0.7561]], "starting_structure": "a measured one from the Crystallography Open Database"}, "the_guest's_place_in_r²SCAN_as_fractions_of_the_cell": [0.503, 0.0, 0.762], "nearby_atoms_in_r²SCAN_in_Å_from_the_guest_with_x_along_a_and_y_in_the_plane_of_a_and_b": [["C", 0.0, 0.0, 0.0], ["Ga", -1.04, -1.52, -0.31], ["Ga", -1.04, 1.52, -0.31], ["Ga", 1.89, 0.0, 0.24], ["O", -0.66, 0.0, 2.71], ["O", 1.72, -1.62, 1.75], ["O", 1.72, 1.62, 1.75], ["O", 2.34, -1.59, -0.89], ["O", 2.34, 1.59, -0.89], ["O", 0.73, 0.0, -2.89], ["O", -1.59, -1.56, -2.11], ["O", -2.44, -1.57, 0.99], ["O", -1.59, 1.56, -2.11], ["O", -2.44, 1.57, 0.99], ["O", -0.07, 3.1, -0.05], ["O", -0.07, -3.1, -0.05], ["Ga", 0.34, 1.53, 2.99], ["Ga", 0.34, -1.53, 2.99]]}, "notes": {"on all the methods": ["These values are for this defect alone, spread at random, with no clusters or precipitates. The higher concentrations may be far more than the crystal can dissolve.", "A charged defect comes with free carriers or with other defects that balance its charge, and their own scattering is left out, as is any heat that carriers conduct. For a shallow dopant, the free carriers can scatter more than the dopant does.", "The charge's pull on the ions is included only within the supercell. In 16 tests in r²SCAN, carrying it on to 11 Å by Coulomb's law typically raised the added resistivity by about 10% (from −4 to +21%), so it's probably a little low here, unless other charges screen that pull. The rates at the lowest frequencies typically rose by half, and at most nearly threefold, while some others fell. In 56 more tests it moved the lowest resonance by over 10% in about a tenth, and at most by a factor of two.", "Scattering by the defect's spin, or by its hopping between equivalent distortions, is left out.", "Spin–orbit coupling is left out.", "In r²SCAN, the added resistivity at 1e20 per cm³ changes by 3.1% without the finest mesh of wavevectors, by relaxation times, and by 9.8% if the second neighbours' own force constants come from the strain alone.", "One of the pure crystal's shear moduli can be found from its long waves in two ways, which elasticity requires to agree. As speeds of sound, they differ by 8% in r²SCAN, probably from errors in the supercell's most distant force constants. ", "The pure crystal's own force constants and scattering rates were calculated once beforehand, in 1,291 core-hours, which the runs below leave out.", "VASP prints its BRMIX warning once in a charged cell's first, rough run, since that starts from neutral atoms' density. That one is harmless."]}, "run_times": ["r²SCAN relaxation in VASP, 2 runs (90 to 160 atoms): 1,646 to 3,402 s each on 32 vCPUs (AMD EPYC, Intel Xeon).", "r²SCAN force constants in VASP, 8 runs (90 to 160 atoms): 1,974 to 5,647 s each on 32 vCPUs (AMD EPYC, Intel Xeon).", "the change in the force constants, and the supercell's stability, 4 runs: 2 to 3 s each on 4 vCPUs (AMD EPYC, Intel Xeon).", "the T-matrix, and the Boltzmann equation in phono3py, 3 runs: 126 to 207 s each on 16 vCPUs (AMD EPYC, Intel Xeon).", "the scattering's phase shifts, for any resonances, 3 runs: 61 to 89 s each on 16 vCPUs (AMD EPYC).", "HSE06 relaxation in VASP (90 atoms): 4,040 s on 32 vCPUs (AMD EPYC).", "HSE06 single point, with the orbitals' phases, in VASP (90 atoms): 1,218 s on 32 vCPUs (AMD EPYC).", "HSE06 force constants in VASP, 3 runs (90 atoms): 6,529 to 7,158 s each on 32 vCPUs (AMD EPYC, Intel Xeon).", "PBEsol relaxation in VASP (90 atoms): 800 s on 16 vCPUs (AMD EPYC).", "PBEsol force constants in VASP (90 atoms): 2,941 s on 16 vCPUs (AMD EPYC)."]}